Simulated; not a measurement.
{"formula": "Ag6W3O8(TeO3)4", "space_group": "C2/c", "property": "elastic stiffness", "method": {"name": "r²SCAN, from the stresses under small strains with the atoms relaxed, at 0 K", "program": "dft", "known_error": "In our tests of r²SCAN on semiconductors and insulators without moments, the bulk modulus was typically 6% from the measured one (167 crystals), and the shear modulus 4%, mostly too high (57)."}, "notes": ["The values leave out spin–orbit coupling.", "The remaining notes are on the crystal's structure and ground state.", "r²SCAN puts Cu's and Ag's filled d levels too high, so such a compound's gap is typically 0.8 to 1.5 eV too narrow, and can close.", "With spin–orbit coupling a gap in r²SCAN is usually too narrow, so it needn't be nearer the real one than the gap without."], "caution": "Some of these results are doubtful; see the notes after them.", "structure": {"cell": {"a": 29.822, "b": 6.733, "c": 9.532, "beta": 91.77}, "sites": [["Ag", "8f", 0.0289, 0.1014, 0.4054], ["Ag", "8f", 0.1062, 0.15, 0.7025], ["Ag", "8f", 0.1846, 0.1819, 0.9814], ["W", "4e", 0, 0.5645, 0.25], ["W", "8f", 0.1648, 0.3074, 0.344], ["Te", "8f", 0.08, 0.3584, 0.037], ["Te", "8f", 0.2293, 0.3687, 0.6455], ["O", "8f", 0.0296, 0.3053, 0.1482], ["O", "8f", 0.0329, 0.2726, 0.6518], ["O", "8f", 0.0463, 0.4968, 0.8893], ["O", "8f", 0.0828, 0.1156, 0.9465], ["O", "8f", 0.1248, 0.1861, 0.2304], ["O", "8f", 0.1473, 0.4392, 0.8369], ["O", "8f", 0.1499, 0.2374, 0.5163], ["O", "8f", 0.2075, 0.367, 0.1743], ["O", "8f", 0.2091, 0.0567, 0.336], ["O", "8f", 0.2278, 0.4119, 0.4474]], "relaxed_in": "r²SCAN", "starting_structure": "a measured one from the Crystallography Open Database"}, "values": {"bulk_modulus_GPa": null, "shear_modulus_GPa": null, "young_modulus_GPa": null, "poisson_ratio": null, "elastically_stable": null, "elastic_constants_GPa": null, "density_g_per_cm3": 7.05}, "ground_state": {"method": "r²SCAN", "program": "dft", "energy_above_hull_meV_per_atom": 10, "magnetic_order": "none"}, "notes_on_the_results": {"notes": ["A strain of about 1% moves atoms by up to 0.15 Å, too far for the stresses to be taken as linear in it, so there are no reliable elastic constants. The crystal is very soft along that motion, or unstable. Atoms of the site Ag3, counting that element's sites in the structure's order, move furthest, one of them roughly along [1−10], under the strain ε₅ = −1.5%, ε₆ = +1.5% (x along a and y in the plane of a and b).", "A linear fit to the stresses all the same gives, in GPa, C₁₁ = 69.0, C₁₂ = 39.9, C₁₃ = 39.7, C₂₂ = 70.5, C₂₃ = 42.3, C₃₃ = 84.2, C₄₄ = 15.1, C₅₅ = 20.6, C₆₆ = 23.3, C₁₅ = 1.9, C₂₅ = −7.1, C₃₅ = −2.0, C₄₆ = −3.8 (atoms relaxed under strains of about 1%, x along a and y in the plane of a and b). Hill's mean of those gives a bulk modulus of 51.6 GPa and a shear modulus of 17.9 GPa. These numbers may be far off, and don't count as results.", "The remaining notes are on the crystal's structure and ground state.", "The ground state's band edges weren't searched for again with spin–orbit coupling, so its gap with that may be too wide."]}, "run_times": {"this_property": ["r²SCAN relaxation in a fixed cell for the elastic constants, 8 runs (66 atoms, 25 k-points): from 96 s to 5.9 min (both of those: 9 steps) on 16 vCPUs (Intel Xeon), summing to 27 min."]}}